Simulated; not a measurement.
{"material": "amorphous Ta₀.₇La₀.₃O₂.₂ on monolayer MoSe₂", "family": "amorphous insulators on monolayer channels", "design": {"channel": "MoSe2", "host": "Ta", "guest": "La", "share": 0.3, "nitrogen": 0}, "what": "one cell of amorphous Ta₀.₇La₀.₃O₂.₂", "formula": "La9Ta21O66", "method": "Quenched from the melt with the learned potential PET-MAD, which also gave the vibrations, and relaxed with its cell in r²SCAN (our DFT code). The gap with vibrations is from one snapshot, so its difference from the gap at rest is noisy. A gap is at Γ. It passes over one filled level for every 20 anions, and up to as many empty ones that are spread over fewer than ten atoms. The optical permittivity is from r²SCAN in VASP.", "check_against_measurements": {"summary": "This method failed its check, against 20 barriers for holes by photoemission on MoS₂ and WS₂ of one or more layers. A change of insulator was 1.31 eV off (root mean square), where 0.5 was allowed and predicting no change gives 1.28. The values were 1.0 eV off, and the worst, one each of TiO₂ and ZnO, 2.5 eV. Three changes of channel on silica were 0.95 eV off, against 0.57. Six conduction edges by internal photoemission were from 0.4 eV too low to 1.4 eV too high. These figures are from before hydrogen was tethered to the anions in the melt. The channel's gap, which the barrier for electrons subtracts, is unchecked, as are the density, the permittivity and the bonds.", "properties": {}}, "caveats": ["By our own rule, a cell is partly crystallised if its cations' strongest Bragg peak is over half a perfect crystal's. Glassy ones have 0.15 to 0.4 of it, and some lie between.", "The hybrid's gaps of these glasses can miss those of real films by about 2 eV either way. Silica's is 9.9 eV against a measured 8.9 (Afanas'ev and Stesmans, 2000)."], "quench_ps": 14.1, "partly_crystallised": false, "density_g_cm3": 7.334, "optical_permittivity_zz": 4.165, "gap_ev": {"r2scan": 4.329, "hse06": 5.413, "dielectric_dependent_pbe0": 6.09, "dielectric_dependent_pbe0_with_vibrations": 5.739}, "cations": {"La": {"anions_around": 7.222, "median_bond_angstrom": 2.491}, "Ta": {"anions_around": 5.81, "median_bond_angstrom": 1.978}}, "largest_force_left_ev_angstrom": 0.022, "structure_from_learned_potential": {"lattice_angstrom": [[11.316, 0.0, 0.0], [0.0, 11.316, 0.0], [0.0, 0.0, 11.316]], "sites_fractional": [["Ta", 0.6327, 0.8758, 0.7723], ["La", 0.4076, 0.8455, 0.5098], ["O", 0.1863, 0.0351, 0.7407], ["La", 0.115, 0.6874, 0.6069], ["O", 0.1941, 0.8688, 0.8857], ["O", 0.3181, 0.0439, 0.4346], ["O", 0.1323, 0.7648, 0.1379], ["Ta", 0.6798, 0.2482, 0.0243], ["O", 0.5405, 0.5463, 0.2532], ["O", 0.476, 0.8345, 0.7418], ["O", 0.5591, 0.1572, 0.3694], ["O", 0.4995, 0.5218, 0.8138], ["Ta", 0.3232, 0.9242, 0.7919], ["O", 0.8014, 0.2547, 0.1459], ["O", 0.0295, 0.55, 0.7445], ["O", 0.7083, 0.1971, 0.692], ["O", 0.6249, 0.397, 0.0866], ["O", 0.7646, 0.8815, 0.4364], ["O", 0.6354, 0.4472, 0.4717], ["O", 0.9472, 0.2178, 0.3367], ["La", 0.8732, 0.6664, 0.8438], ["O", 0.171, 0.1754, 0.0799], ["Ta", 0.6546, 0.0192, 0.4345], ["O", 0.253, 0.5605, 0.8457], ["Ta", 0.8973, 0.5862, 0.3358], ["O", 0.3958, 0.9511, 0.9429], ["Ta", 0.5573, 0.165, 0.7495], ["O", 0.8812, 0.4489, 0.4184], ["O", 0.0052, 0.312, 0.8546], ["O", 0.5003, 0.6073, 0.0448], ["La", 0.7493, 0.3236, 0.3317], ["Ta", 0.1139, 0.4454, 0.8422], ["Ta", 0.7604, 0.8315, 0.2627], ["Ta", 0.6658, 0.5616, 0.1025], ["O", 0.7252, 0.6608, 0.3835], ["O", 0.787, 0.521, 0.217], ["O", 0.9394, 0.074, 0.7561], ["Ta", 0.5516, 0.582, 0.4224], ["O", 0.1927, 0.8341, 0.4478], ["O", 0.5744, 0.2632, 0.8796], ["O", 0.159, 0.498, 0.4967], ["Ta", 0.8707, 0.2446, 0.7787], ["Ta", 0.2651, 0.4478, 0.3902], ["Ta", 0.1456, 0.9878, 0.4143], ["O", 0.5715, 0.9861, 0.569], ["O", 0.4069, 0.0682, 0.729], ["O", 0.2808, 0.5833, 0.2846], ["Ta", 0.2444, 0.3152, 0.1077], ["O", 0.3844, 0.0415, 0.2051], ["O", 0.6655, 0.7404, 0.1548], ["O", 0.5954, 0.9289, 0.3052], ["O", 0.0334, 0.5567, 0.2441], ["O", 0.6204, 0.0224, 0.8414], ["Ta", 0.9528, 0.1548, 0.486], ["Ta", 0.0478, 0.9637, 0.8146], ["O", 0.8062, 0.181, 0.9294], ["O", 0.7768, 0.1302, 0.4579], ["O", 0.925, 0.6833, 0.489], ["O", 0.4531, 0.7197, 0.3548], ["O", 0.1851, 0.3738, 0.2521], ["O", 0.1409, 0.4256, 0.021], ["La", 0.2266, 0.9396, 0.084], ["O", 0.0202, 0.6112, 0.9779], ["Ta", 0.4001, 0.1564, 0.3183], ["Ta", 0.3891, 0.5218, 0.9311], ["O", 0.2733, 0.8151, 0.665], ["O", 0.7727, 0.6092, 0.6629], ["O", 0.9, 0.7509, 0.2568], ["O", 0.4058, 0.5139, 0.4705], ["O", 0.5973, 0.1318, 0.093], ["O", 0.3853, 0.2755, 0.2014], ["O", 0.9274, 0.2599, 0.6117], ["O", 0.363, 0.3691, 0.9857], ["O", 0.7951, 0.3904, 0.7926], ["O", 0.8006, 0.9652, 0.18], ["Ta", 0.4072, 0.6565, 0.1959], ["La", 0.6343, 0.438, 0.6886], ["La", 0.2783, 0.2106, 0.628], ["O", 0.6835, 0.797, 0.9002], ["O", 0.7587, 0.8457, 0.665], ["O", 0.0002, 0.8176, 0.7488], ["O", 0.4812, 0.277, 0.6543], ["O", 0.9846, 0.9856, 0.4717], ["O", 0.323, 0.2867, 0.4258], ["O", 0.3938, 0.8095, 0.1461], ["Ta", 0.1186, 0.6095, 0.1077], ["La", 0.9517, 0.1158, 0.1285], ["O", 0.2903, 0.5994, 0.0699], ["La", 0.5521, 0.9351, 0.0779], ["O", 0.114, 0.0088, 0.2577], ["Ta", 0.7664, 0.7232, 0.5456], ["O", 0.1245, 0.1488, 0.4959], ["O", 0.2081, 0.3548, 0.7482], ["O", 0.5848, 0.6969, 0.5487], ["O", 0.0211, 0.9894, 0.9765], ["O", 0.7473, 0.5698, 0.968]]}, "structure_after_r2scan": {"lattice_angstrom": [[11.705, -0.455, -0.518], [-0.455, 10.821, -0.703], [-0.518, -0.703, 11.004]], "sites_fractional": [["Ta", 0.5977, 0.8449, 0.7508], ["La", 0.3576, 0.8439, 0.4771], ["O", 0.1851, 0.052, 0.7682], ["La", 0.1086, 0.6641, 0.6489], ["O", 0.1694, 0.8433, 0.844], ["O", 0.2969, 0.0531, 0.4306], ["O", 0.1688, 0.7232, 0.1411], ["Ta", 0.6922, 0.2369, 0.9962], ["O", 0.5559, 0.5465, 0.2615], ["O", 0.4333, 0.829, 0.7032], ["O", 0.5544, 0.1683, 0.3918], ["O", 0.4574, 0.5053, 0.7973], ["Ta", 0.3059, 0.926, 0.7777], ["O", 0.8134, 0.2716, 0.1275], ["O", 0.0151, 0.5454, 0.7777], ["O", 0.7078, 0.1513, 0.6345], ["O", 0.6306, 0.3883, 0.0681], ["O", 0.7694, 0.9139, 0.4633], ["O", 0.6283, 0.4466, 0.4821], ["O", 0.996, 0.247, 0.3198], ["La", 0.8965, 0.6638, 0.8983], ["O", 0.2029, 0.1604, 0.0729], ["Ta", 0.6662, 0.0397, 0.454], ["O", 0.2389, 0.5913, 0.9009], ["Ta", 0.8971, 0.5941, 0.3509], ["O", 0.3803, 0.9325, 0.9373], ["Ta", 0.5501, 0.1343, 0.7001], ["O", 0.8602, 0.4433, 0.4048], ["O", 0.0033, 0.2956, 0.8435], ["O", 0.4944, 0.5966, 0.0447], ["La", 0.7002, 0.3328, 0.2983], ["Ta", 0.0972, 0.4446, 0.8761], ["Ta", 0.7972, 0.8796, 0.2734], ["Ta", 0.6595, 0.571, 0.0952], ["O", 0.7423, 0.6642, 0.4344], ["O", 0.7806, 0.539, 0.2128], ["O", 0.9423, 0.0645, 0.7224], ["Ta", 0.5793, 0.5994, 0.4462], ["O", 0.1577, 0.8388, 0.3994], ["O", 0.602, 0.2604, 0.8359], ["O", 0.1837, 0.5006, 0.5272], ["Ta", 0.858, 0.2292, 0.7477], ["Ta", 0.2824, 0.4625, 0.4148], ["Ta", 0.1228, 0.994, 0.3822], ["O", 0.5433, 0.9901, 0.5508], ["O", 0.3883, 0.068, 0.7133], ["O", 0.2928, 0.6221, 0.32], ["Ta", 0.28, 0.3124, 0.1096], ["O", 0.3839, 0.0399, 0.2108], ["O", 0.6862, 0.7533, 0.1632], ["O", 0.6378, 0.9612, 0.2884], ["O", 0.0372, 0.5622, 0.2815], ["O", 0.5917, 0.0131, 0.8162], ["Ta", 0.9503, 0.1794, 0.4499], ["Ta", 0.039, 0.9652, 0.7974], ["O", 0.8091, 0.1651, 0.899], ["O", 0.7827, 0.1606, 0.4058], ["O", 0.9459, 0.6933, 0.513], ["O", 0.4966, 0.7377, 0.376], ["O", 0.2027, 0.3999, 0.2532], ["O", 0.1406, 0.3903, 0.039], ["La", 0.2282, 0.9107, 0.0724], ["O", 0.0228, 0.5539, 0.0131], ["Ta", 0.3985, 0.1629, 0.3409], ["Ta", 0.3658, 0.4981, 0.9211], ["O", 0.2322, 0.8285, 0.6265], ["O", 0.7944, 0.6188, 0.6983], ["O", 0.8978, 0.7579, 0.2766], ["O", 0.4268, 0.5403, 0.4895], ["O", 0.609, 0.1292, 0.0741], ["O", 0.4014, 0.2936, 0.2359], ["O", 0.93, 0.2716, 0.6022], ["O", 0.37, 0.3352, 0.9764], ["O", 0.7968, 0.3793, 0.7815], ["O", 0.8354, 0.9765, 0.1565], ["Ta", 0.4235, 0.6498, 0.215], ["La", 0.6247, 0.4489, 0.7098], ["La", 0.271, 0.2245, 0.6461], ["O", 0.6184, 0.7858, 0.895], ["O", 0.7522, 0.8791, 0.7023], ["O", 0.9574, 0.8051, 0.7272], ["O", 0.4807, 0.2606, 0.6276], ["O", 0.9521, 0.9993, 0.3843], ["O", 0.3106, 0.2963, 0.4427], ["O", 0.4046, 0.7966, 0.1548], ["Ta", 0.1412, 0.5601, 0.1587], ["La", 0.9711, 0.1473, 0.1086], ["O", 0.3118, 0.5247, 0.1135], ["La", 0.5556, 0.9187, 0.071], ["O", 0.115, 0.013, 0.2198], ["Ta", 0.8073, 0.7443, 0.6029], ["O", 0.1061, 0.1362, 0.5141], ["O", 0.2261, 0.3789, 0.7983], ["O", 0.6107, 0.7008, 0.6073], ["O", 0.0132, 0.9781, 0.9592], ["O", 0.7263, 0.5757, 0.9514]]}, "run_times": ["r²SCAN and HSE06 on the channel in our DFT code, 2 runs (3 to 12 atoms): 10 to 58 s each on 16 vCPUs (AMD EPYC).", "melt, quench and vibrations of the glass with PET-MAD, 6 runs (96 atoms): 793 to 2,011 s each on 4 vCPUs (AMD EPYC, Intel Xeon).", "r²SCAN relaxation of the glass in our DFT code, 6 runs (96 atoms): 142 to 574 s each on 16 vCPUs (AMD EPYC, Intel Xeon).", "levels of the glass in our DFT code, once with HSE06 and twice with dielectric-dependent PBE0, 6 runs (96 atoms): 222 to 411 s each on 16 vCPUs (AMD EPYC, Intel Xeon).", "melt and quench of the film with PET-MAD, 16 runs (127 atoms): 1,519 to 6,025 s each on 4 vCPUs (AMD EPYC).", "relaxation of the sheet on the film with PET-MAD and D3, 16 runs (163 atoms): 392 to 1,162 s each on 4 vCPUs (AMD EPYC).", "r²SCAN+rVV10 relaxation of the stack in our DFT code, 16 runs (163 atoms): 99 to 319 s each on 16 vCPUs (AMD EPYC, Intel Xeon)."]}